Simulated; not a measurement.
{"material": "amorphous As₃₆S₃₃Se₃₁", "family": "infrared chalcogenide glasses", "design": {"base": "S", "second": "Se", "second_percent": 31, "third": "As", "third_percent": 36, "fourth": null, "fourth_percent": 0}, "nominal_atomic_percent": {"As": 36.0, "S": 33.0, "Se": 31.0}, "method": "A learned potential (a NEP) cooled 6 melts of about 100 atoms (starting temperature 1200 K) at 0.7 K/ps, under 0.3 GPa, and another, PET-MAD, annealed them. r²SCAN+rVV10 then relaxed each glass's atoms and volume at 0 K. The melts were cooled under a load, which was chosen to bring six trial glasses near their measured densities. So fast a quench leaves more disorder than a real glass has, and the composition may really crystallise or unmix. VASP then calculated the cells in r²SCAN+rVV10 at one k-point, without spin. A cell counts as relaxed if no force is over 0.15 eV/Å. A learned potential proposes how the ions follow a strain or a field, and directions in which it slides are pinned. That can leave one cell's modulus a fifth too high. The moduli are Voigt's averages, an upper bound. Neighbours are counted within 0.4 Å of the sum of their covalent radii but not across four-membered rings, and their means are over the atoms. The mean bond length averages each kind of bond's median. The formation energy is from the elements' crystals and molecules, whose runs had their own cutoff and k-meshes, with no correction. The electrons' responses are plain r²SCAN's. The spectrum is of independent electrons on a finer mesh, with the empty bands raised by HSE06's shift. Tauc's line is fitted where α is 100,000 to 400,000 per cm. The index is at 1550 nm, from that spectrum alone. The index leaves out the defects' absorption, below the Tauc gap or under 0.25 eV in r²SCAN. A nearly gapless cell's index can be a fifth from the others'.", "check_against_measurements": {"summary": "Against measurements on chalcogenide films and glasses, this method's mean error, and its root-mean-square error in a change, were: density 3% low and 4% (32 cases, and 1 with no value); Young's modulus 14% low and 20% (32 cases); index 7% high and 11% (18 cases); dielectric constant κ 4% high and 24% (8 cases, and 2 with no value); Tauc gap 22% low and 29% (27 cases). Over amorphous materials of all sorts, they were 1% high and 2% for 50 bond lengths, and 1% high and 13% for 53 coordination numbers. Between like materials the Tauc gap did no better than predicting no change. There were too few cases to judge dielectric constant κ. No formation energy or thermal conductivity was compared.", "properties": {"density": {"bar": "met", "least_change_taken_as_resolved": "10%"}, "Young's modulus": {"bar": "missed, with an error in a change of 20%, against a bar of 13% and 44% for predicting no change", "least_change_taken_as_resolved": "22%"}, "refractive index": {"bar": "missed, with an error in a change of 11%, against a bar of 3.5% and 22% for predicting no change", "least_change_taken_as_resolved": "13%"}, "mean bond length": {"bar": "missed, with an error in a change of 2.7% among films, against a bar of 2% and 22% for predicting no change", "least_change_taken_as_resolved": "4%"}, "mean coordination number": {"bar": "missed, with an error in a change of 13% (15% among films), against a bar of 10% and 69% for predicting no change", "least_change_taken_as_resolved": "17%"}}, "failed": {"Tauc gap, between like materials": "an error in a change of 29%, against a bar of 9% and 24% for predicting no change"}}, "remarks": ["Tauc's line is fitted to the cells' mean r²SCAN spectrum of independent electrons, raised by that much, where α is 100,000 to 400,000 cm⁻¹."], "density_g_per_cm3": {"mean": 3.725, "standard_error": 0.01, "cells": 6}, "youngs_modulus_gpa": {"mean": 14.559, "standard_error": 0.708, "cells": 6}, "refractive_index": {"mean": 2.633, "standard_error": 0.011, "cells": 4}, "static_dielectric_constant": {"mean": 10.054, "standard_error": 0.585, "cells": 2}, "tauc_gap_ev": {"mean": 1.801, "standard_error": 0.04, "cells": 4}, "mean_coordination": {"mean": 2.363, "standard_error": 0.006, "cells": 6}, "mean_bond_length_angstrom": {"mean": 2.342, "standard_error": 0.001, "cells": 6}, "formation_energy_ev_per_atom": {"mean": -0.04, "standard_error": 0.003, "cells": 6}, "reuss_lower_bound_on_youngs_modulus_gpa": 11.829, "neighbours": {"As": {"S": {"number": 1.495, "median_distance_angstrom": 2.282}, "Se": {"number": 1.5, "median_distance_angstrom": 2.431}}, "S": {"As": {"number": 1.631, "median_distance_angstrom": 2.282}, "S": {"number": 0.212, "median_distance_angstrom": 2.033}, "Se": {"number": 0.146, "median_distance_angstrom": 2.212}}, "Se": {"As": {"number": 1.742, "median_distance_angstrom": 2.431}, "S": {"number": 0.156, "median_distance_angstrom": 2.212}, "Se": {"number": 0.108, "median_distance_angstrom": 2.361}}}, "spectrum": {"note": "Near and below the gap it includes the defect states that so fast a quench leaves.", "photon_energy_ev": [0.8, 1.3, 1.8, 2.3, 2.8, 3.3, 3.8, 4.3, 4.8], "epsilon_2": [2.684, 0.613, 0.414, 1.5, 4.118, 6.482, 7.986, 8.454, 8.581]}, "notes_on_the_results": {"remarks": ["Cell 1 gave no response to a field. Its gap in r²SCAN is under 0.25 eV, which is too narrow for a finite field.", "Cell 2 gave no response to a field. Its gap in r²SCAN is under 0.25 eV, which is too narrow for a finite field.", "HSE06's highest filled and lowest empty levels at Γ, which may be a defect's, lie 0.28, 0.23, 2.03, 0.96 eV apart in the cells. It puts the six levels on each side of the gap 0.53 eV further apart, on average, than r²SCAN does.", "The cells' own indices are 2.634, 2.611, 2.625, 2.664, and those cells' mean density is 3.717 g/cm³."]}, "run_times": ["melt and quench on a learned NEP in LAMMPS, and an anneal on PET-MAD-S 1.6, 6 runs (100 atoms): 1,094 to 1,402 s each on 4 vCPUs (AMD EPYC).", "r²SCAN+rVV10 relaxation in VASP, 6 runs (100 atoms): 242 to 6,767 s each on 16 vCPUs (AMD EPYC, Intel Xeon).", "r²SCAN response to a field in VASP, with no result, 2 runs: 72 to 117 s each on 16 vCPUs (AMD EPYC).", "r²SCAN+rVV10 elastic constants in VASP, 6 runs (100 atoms): 753 to 1,141 s each on 16 vCPUs (AMD EPYC).", "HSE06 levels in VASP, 4 runs (100 atoms): 212 to 544 s each on 16 vCPUs (AMD EPYC).", "r²SCAN optical spectrum in VASP, 4 runs (100 atoms): 546 to 760 s each on 16 vCPUs (AMD EPYC, Intel Xeon).", "r²SCAN response to a field in VASP, 2 runs (100 atoms): 2,652 to 2,687 s each on 16 vCPUs (AMD EPYC).", "r²SCAN+rVV10 force constants in VASP, 2 runs (100 atoms): 648 to 940 s each on 16 vCPUs (AMD EPYC)."]}